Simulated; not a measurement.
{"step": "SiF2I2* → SiFI2* + F*", "face": "HfSi(210)", "about": "Part of a network of reactions for the thermal atomic layer deposition of HfSi on itself. The slab was cut from the crystal at rev-vdW-DF2's lattice (a = 6.878, b = 3.778, c = 5.234 Å), and is 6.0 Å thick, with its lowest 42% of atoms held and Si outermost. In rev-vdW-DF2 it had the lowest surface energy of 39 endings of 9 low-index faces that aren't polar, each in its smallest cell, at chemical potentials midway between those of the film's equilibria with its two neighbouring solids. In rev-vdW-DF2's tests of this slab with Cl, CO and an adatom, a finer k-mesh than the energies' moved an energy of adsorption by up to 0.004 eV (0.2%), a wider cell (where the site was the same) by 0.009 eV (0.5%), and more held layers by 0.07 eV (4.1%), where the percentages are of those energies' mean size.", "method": "Plane-wave PAW DFT in our DFT code. rev-vdW-DF2 made the structures and vibrations, from starts that learned potentials proposed, and r²SCAN+rVV10, optB88-vdW and RPBE are single points on those structures. optB88-vdW is close kin to rev-vdW-DF2, so their agreement shows little, and RPBE has no dispersion, so it binds large fragments too weakly. A star marks what is adsorbed. Each fragment is alone in its cell on a clean face, where a film that grows is crowded and rough. Energies are electronic, with no zero-point energy unless they say so. The slab is Hf24Si24, with its lowest 20 atoms held, in a cell of 1.07 nm² by 22.5 Å, with a dipole correction. Its k-mesh is 2×2 shifted for structures and 3×3 for energies, which are extrapolated from a Gaussian smearing of 0.2 eV. Each energy had a search for lower electronic states. rev-vdW-DF2's also tested for a magnet, and the other methods have spin only where it found one. Wavenumbers are with the slab held still, so by the reduced mass the stretch of a bond to one of its atoms is too low, by up to about half where that atom is much the lighter. Reactants and products are each at their lowest found, and apart, from runs that aren't among those timed here. For a metal complex that any cycle doses, a whole silane, H2, O2, O3 and N2O, that is only among the forms in which it lands from the gas. Free molecules and solids were relaxed in rev-vdW-DF2 too, in cells and meshes of their own, and each method has one cutoff for them and the slab. Atoms count as bonded within 1.22 times the sum of their covalent radii plus 0.1 Å, and hollows of different stacking aren't told apart.", "search": "The learned potential PET-MAD began 18 scans and 40 guesses with the bonds half made, and refined the lowest, which it also tried at 24 other places. Another learned potential climbed from 32 copies of the lowest tops. DFT tried 1 of the lowest paths, and a lower one may exist. Moves between sites and conformers are taken to be faster than the step. One calculator jumped between all these structures, which is the likely cause of any warning on its trajectory's energy.", "known_errors": ["Against 15 barriers of small molecules on Ru, Rh, Ir and NiAl, derived from measurements (three are those of functionals that match molecular beams, one of them RPBE), the mean absolute error was 0.41 eV (46% of the mean size) in rev-vdW-DF2, 0.50 (55%) in r²SCAN+rVV10, 0.35 (39%) in optB88-vdW and 0.16 (18%) in RPBE. On average rev-vdW-DF2 put the 7 from the gas 0.56 eV (77%) too low, the 5 splittings on the surface 0.29 eV (31%) too low and the 3 recombinations 0.28 eV (22%) too high. In rev-vdW-DF2, 29 differences between them of over 0.2 eV (0.87 on average) were 58% off, and 86% had the right sign. So rev-vdW-DF2 missed our pass mark (0.2 eV and 25%, with differences under 50% off and 85% right in sign). RPBE met it. Trends between faces are barely tested. No measured case had a halogen, a precursor or a large ligand, or was on Mo or a silicide.", "A random 162 steps were searched again on PET-MAD alone, about three times as hard and from another seed. In rev-vdW-DF2 its top was over 0.1 eV lower (about 14% of a typical barrier) in 24, and that much higher in 11. Only 10 of the lower ones were converged saddles that lead to the products, and those were at most 0.5 eV lower.", "As a test of the program alone, VASP made r²SCAN+rVV10 single points on the same structures for 1099 steps of smaller fragments without spin. Its barriers differed from our DFT code's by a mean 0.004 eV (0.6% of their mean size), and by at most 0.03."], "outcome": "The top is a saddle that was converged on DFT's forces, with a negative curvature along its mode. DFT relaxations from its two sides gave the structures before and after it. Those could stop at 0.05 eV/Å, so either may be a shelf and no true minimum.", "top_above_the_reactants_eV": {"rev-vdW-DF2": 0.89, "r²SCAN+rVV10": 0.99, "optB88-vdW": 0.74, "RPBE": 0.74, "range": "0.25 eV, 30% of their mean size (0.25 eV without RPBE)"}, "top_above_the_free_molecule_eV": {"rev-vdW-DF2": -1.19, "r²SCAN+rVV10": -0.98, "optB88-vdW": -1.35, "RPBE": 0.06, "range": "1.41 eV, 158% of their mean size (0.37 eV without RPBE)", "signs": "differ, but only by RPBE's"}, "reaction_energy_eV": {"rev-vdW-DF2": -0.84, "r²SCAN+rVV10": -0.85, "optB88-vdW": -0.91, "RPBE": -1.06, "range": "0.22 eV, 24% of their mean size (0.07 eV without RPBE)", "signs": "agree"}, "rates": {"about": "By transition-state theory, at kT/h over the highest in free energy of the top and the two sides, with no tunnelling, diffusion or count of equivalent paths. Where two fragments meet, a constant is per site, and is to be multiplied by both coverages. The adsorbate's atoms vibrate harmonically on a rigid slab, with imaginary modes and those under 50 cm⁻¹ raised to that, which understates the entropy of what is loosely bound.", "°C": [200, 300, 400], "forward": {"rev-vdW-DF2_zero_point_change_to_the_top_eV": -0.04, "rev-vdW-DF2_prefactor_over_the_top_at_300_°C_per_s": "6.0e+12", "log10_rate_constant_per_s": {"rev-vdW-DF2": [3.7, 5.4, 6.5], "r²SCAN+rVV10": [2.6, 4.4, 5.7], "optB88-vdW": [5.2, 6.6, 7.5], "RPBE": [5.3, 6.7, 7.6], "range": [2.7, 2.3, 1.9], "range_without_RPBE": [2.6, 2.2, 1.8]}}, "backward": {"rev-vdW-DF2_zero_point_change_to_the_top_eV": -0.02, "rev-vdW-DF2_prefactor_over_the_top_at_300_°C_per_s": "5.5e+12", "log10_rate_constant_per_s": {"rev-vdW-DF2": [-5.4, -2.2, 0.0], "r²SCAN+rVV10": [-6.7, -3.3, -0.9], "optB88-vdW": [-4.7, -1.6, 0.5], "RPBE": [-6.2, -2.8, -0.5], "range": [2.0, 1.7, 1.4], "range_without_RPBE": [2.0, 1.7, 1.4]}}, "from_the_gas": {"about": "Of an ideal gas that is trapped at every collision, and then either leaves or takes this step, on 15 sites a nm².", "collisions_per_site_and_s_at_10_Pa": [4500.0, 4100.0, 3800.0], "log10_chance_per_collision": {"rev-vdW-DF2": [0.0, 0.0, 0.0], "r²SCAN+rVV10": [0.0, 0.0, 0.0], "optB88-vdW": [0.0, 0.0, 0.0], "RPBE": [-4.9, -4.6, -4.4], "range": [4.9, 4.6, 4.4], "range_without_RPBE": [0.0, 0.0, 0.0]}}}, "in_rev-vdW-DF2": {"apart": {"SiF2I2*": "Si to 1 Hf; I to 2 Hf (×2)", "F*": "F to 1 Hf", "SiFI2*": "Si to 1 Hf; I to 1 Hf (×2)"}, "along_the_path": {"before": {"eV_against_the_top_on_the_structures_mesh": -0.71, "parting_Si2–F3_Å": 1.69, "bonded": "Si to 1 Si; F to 1 Hf; I to 1 Hf (×2)"}, "top": {"eV_against_the_top_on_the_structures_mesh": 0.0, "parting_Si2–F3_Å": 2.74, "bonded": "Si to 1 Si; F to 1 Hf; I to 1 Hf (×2)"}, "after": {"eV_against_the_top_on_the_structures_mesh": -0.51, "parting_Si2–F3_Å": 4.01, "bonded": "Si to 1 Si; F to 2 Hf; I to 1 Hf (×2)"}}, "at_the_top": {"bonds_to_the_slab_Å": {"Si2–Si(s)": [2.69], "F3–Hf(s)": [1.98], "I4–Hf(s)": [2.83], "I5–Hf(s)": [2.85]}, "own_bonds_Å": {"F1–Si2": 1.62, "Si2–I4": 2.95, "Si2–I5": 2.88}, "bader_charge_e": -1.26, "bader_charges_e": {"F1": -0.85, "Si2": 1.23, "F3": -0.73, "I4": -0.45, "I5": -0.45}, "work_function_eV": {"clean": 4.4, "with_it": 5.0}, "d_band_centre_of_the_bonded_atoms_when_clean_eV": 1.4, "largest_move_of_a_slab_atom_Å": 0.26, "wavenumbers_cm-1": "100i 22 32 41 75 86 98 106 114 133 143 174 198 485 794", "structure_Å": "F1 0.00 0.00 3.72; Si2 -0.16 1.22 2.67; F3 0.25 -1.14 1.35; I4 -3.04 0.58 2.52; I5 2.70 1.54 2.57; Si(s) -0.27 1.54 0.00; Hf(s) 0.38 -1.09 -0.62; Hf(s) -2.68 0.32 -0.28; Hf(s) 2.54 1.49 -0.28"}}, "doubts": ["Some of these results are doubtful; see the notes after them."], "notes_on_the_results": {"doubts": ["On PET-MAD the molecule broke as it landed in 43 of 112 tries, so it probably also has a faster way to split than this one."]}, "run_times": ["a search for a fragment's poses with the learned potential PET-MAD (53 atoms): 869 s on 16 vCPUs (Intel Xeon).", "a search for a step's saddles with the learned potential PET-MAD (53 atoms): 761 s on 16 vCPUs (Intel Xeon).", "rev-vdW-DF2 search for a saddle and its ends in our DFT code, with the learned potential PET-MAD choosing the steps (53 atoms): 401 s on 16 vCPUs (AMD EPYC).", "rev-vdW-DF2 relaxation of a slab in our DFT code (48 atoms): 69 s on 16 vCPUs (Intel Xeon).", "rev-vdW-DF2 single point on a slab in our DFT code, with a search for lower electronic states, 3 runs (48 to 53 atoms): 25 to 248 s each on 16 vCPUs (AMD EPYC, Intel Xeon).", "r²SCAN+rVV10 single point on a slab in our DFT code, with a search for lower electronic states, 2 runs (48 to 53 atoms): 90 s each on 16 vCPUs (AMD EPYC).", "optB88-vdW single point on a slab in our DFT code, with a search for lower electronic states, 2 runs (48 to 53 atoms): 50 to 57 s each on 16 vCPUs (AMD EPYC, Intel Xeon).", "RPBE single point on a slab in our DFT code, with a search for lower electronic states, 2 runs (48 to 53 atoms): 24 to 35 s each on 16 vCPUs (AMD EPYC).", "searches for saddles and their ends with a learned potential, and not DFT (53 atoms): 41 s on one shared H100.", "rev-vdW-DF2 force constants of an adsorbate by finite differences in our DFT code (53 atoms): 392 s on 16 vCPUs (AMD EPYC)."]}